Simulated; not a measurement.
{"formula": "FrTaSiS5", "space_group": "P-1", "property": "electric field gradients and quadrupole couplings", "method": {"name": "r²SCAN+rVV10", "program": "dft", "known_error": "In our tests on 74 crystals, 83 quadrupole couplings of various elements lay typically 10% from the measured ones, and within 25% four times in five, though small ones can be far off."}, "notes": ["The gradients are for atoms at rest. Vzz is the tensor's principal value of largest size. A coupling is the size of eQVzz/h, for the isotope's tabulated quadrupole moment Q (Stone, IAEA, INDC(NDS)-0833, 2021). A site's number counts its element's sites in the structure's order.", "Spin–orbit coupling is left out, which can move the gradients at and beside Ta. In our tests it moved some heavy elements' by next to nothing, and Bi's in Bi₂Se₃ by over half.", "We haven't compared a gradient at Fr with measurement, so the known error doesn't cover it.", "The remaining notes are on the crystal's structure and ground state.", "Nearly all the compounds of Fr from which the hull is built are copies of like elements' compounds, so a missing competing phase is likelier than usual.", "The gap in r²SCAN+rVV10 is typically 20 to 30% too narrow, by our tests."], "caution": "Some of these results are doubtful; see the notes after them.", "values": {"sites": {"Fr": {"Vzz_1e21_V_per_m2": -7.66, "asymmetry": 0.74}, "Ta": {"Vzz_1e21_V_per_m2": 10.0, "asymmetry": 0.41, "isotope": "181Ta", "quadrupole_coupling_size_MHz": 768, "highest_NQR_line_MHz": 162}, "Si": {"Vzz_1e21_V_per_m2": 2.3, "asymmetry": 0.69}, "S1": {"Vzz_1e21_V_per_m2": -3.13, "asymmetry": 0.92, "Vzz_axis": "at 29° to its shortest bond (to Ta)", "isotope": "33S", "quadrupole_coupling_size_MHz": 5.26, "highest_NQR_line_MHz": 2.97}, "S2": {"Vzz_1e21_V_per_m2": 9.74, "asymmetry": 0.45, "Vzz_axis": "towards a neighbouring Si", "isotope": "33S", "quadrupole_coupling_size_MHz": 16.3, "highest_NQR_line_MHz": 8.45}, "S3": {"Vzz_1e21_V_per_m2": 9.81, "asymmetry": 0.33, "Vzz_axis": "towards a neighbouring Si", "isotope": "33S", "quadrupole_coupling_size_MHz": 16.5, "highest_NQR_line_MHz": 8.38}, "S4": {"Vzz_1e21_V_per_m2": -3.35, "asymmetry": 0.78, "Vzz_axis": "at 27° to its shortest bond (to Ta)", "isotope": "33S", "quadrupole_coupling_size_MHz": 5.62, "highest_NQR_line_MHz": 3.08}, "S5": {"Vzz_1e21_V_per_m2": -12.1, "asymmetry": 0.62, "Vzz_axis": "along a", "isotope": "33S", "quadrupole_coupling_size_MHz": 20.3, "highest_NQR_line_MHz": 10.8}}}, "structure": {"cell": {"a": 6.997, "b": 7.268, "c": 9.353, "alpha": 67.84, "beta": 90.06, "gamma": 72.96}, "sites": [["Fr", "2i", 0.1059, 0.1687, 0.179], ["Ta", "2i", 0.2615, 0.4678, 0.505], ["Si", "2i", 0.4786, 0.5686, 0.1254], ["S", "2i", 0.0714, 0.2442, 0.5326], ["S", "2i", 0.2005, 0.6411, 0.2113], ["S", "2i", 0.2946, 0.3445, 0.7938], ["S", "2i", 0.4211, 0.7388, 0.5095], ["S", "2i", 0.4218, 0.7416, 0.875]], "relaxed_in": "r²SCAN+rVV10", "starting_structure": "a guess, made by putting other elements into another crystal's structure, with its cell estimated from like compounds, by learned potentials and a fit to DFT's volumes"}, "ground_state": {"method": "r²SCAN+rVV10", "program": "dft", "energy_above_hull_meV_per_atom": 0, "magnetic_order": "none"}, "notes_on_the_results": {"notes": ["By Löwdin's projections, S2's p orbital along the axis of Vzz holds 1.35 electrons, and the two across it 1.69 each on average; S3's p orbital along the axis of Vzz holds 1.34 electrons, and the two across it 1.67 each on average; S5's p orbital along the axis of Vzz holds 1.79 electrons, and the two across it 1.41 each on average. These counts move charge from anions to cations, so they compare only between sites with like neighbours, and to about 0.03 electron. In our tests such counts followed large changes of a gradient, but not always those of about 10%.", "Where the asymmetry is near 1, Vzz's sign and axis say little."]}, "run_times": {"this_property": ["r²SCAN+rVV10 single point with electric field gradients (16 atoms, 100 k-points): 31 s on 16 vCPUs (Intel Xeon).", "r²SCAN+rVV10 single point (16 atoms, 100 k-points): 16 s on 16 vCPUs (AMD EPYC).", "Together these used 13 vCPU-minutes."]}}